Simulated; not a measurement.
{"formula": "TaTc", "space_group": "Pm-3m", "property": "optical response and colour of a metal", "method": {"name": "r²SCAN", "program": "dft", "known_error": "In our tests on 21 metals, its reflectance near 633 nm missed the measured one by 4 percentage points in the median, but by 19 to 28 in copper, TiN and AuAl₂, and in an earlier test by 38 in VN."}, "notes": ["The spectrum is that of independent particles, without local fields or spin–orbit coupling. The free electrons' damping isn't calculated, but taken as 0.1 eV. The transitions between bands are smeared by 0.1 eV, and their lifetimes, which would smooth peaks and dips, are left out.", "A reflectance is a flat surface's at normal incidence, and the colour is that of its mirror reflection in daylight. They and ε are means over polarisations. The film is free-standing and has that mean ε, and the sunlight is AM1.5G. The sphere is far smaller than the wavelength, and a value for a range is a mean over photon energy.", "The lowest plasmon is taken as the first energy at which ε₁ rises through zero with an ε₂ under 2, or under 5 if that zero is sharp. The strongest peak of energy loss can lie far higher. Over 8 eV ε₁ often grazes zero, so the plasmon can be many eV wide, and another zero could have counted. Its energy hasn't been tested against measurement."], "values": {"unscreened_plasma_energy_of_free_electrons_eV": 5.4, "lowest_plasmon_eV": 15.76, "interband_onset_eV": null, "reflectance_percent": {"450 nm": 57, "550 nm": 64, "633 nm": 59, "650 nm": 59}, "permittivity_at_633_nm": {"ε1": 32, "ε2": 37}, "interband_ε2": {"0.5 eV": 10, "0.75 eV": 4.3, "1 eV": 7.8, "1.25 eV": 9.8, "1.5 eV": 14, "2 eV": 39, "3 eV": 27, "5 eV": 19}, "colour_CIELAB": {"L*": 83, "a*": -3, "b*": 4, "C*": 6}, "sunlight_absorbed_by_an_opaque_piece_percent": 43, "daylight_through_a_10_nm_film_percent": 8, "absorption_of_a_small_sphere_in_water_um2_per_um3": {"400 to 700 nm": 6.8, "700 to 1350 nm": 2.7}, "mean_interband_ε2_from_800_to_2500_nm": 8.3}, "structure": {"cell": {"a": 3.171}, "sites": [["Ta", "1a", 0, 0, 0], ["Tc", "1b", 0.5, 0.5, 0.5]], "relaxed_in": "r²SCAN", "starting_structure": "a measured one from the Crystallography Open Database"}, "ground_state": {"method": "r²SCAN", "program": "dft", "energy_above_hull_meV_per_atom": 0, "magnetic_order": "none"}, "notes_on_the_results": {"notes": ["The mean ε₁ first rises through zero at 0.89 eV, but with an ε₂ of 11 that is too damped to count as a plasmon. The lowest zero that is sharp, or has little loss, is the plasmon at 15.76 eV.", "Up to 8 eV, the mean ε₂ of the transitions between bands has a local peak of 50 at 2.2 eV. It is already over 1 at 0.3 eV, the lowest energy that is looked at, so no onset is given. A clear window, in which it stays under 1 just above the plasmon, is looked for only where the plasmon lies under 5 eV.", "Between 0.5 and 5 eV, a small sphere of it in water absorbs with its most prominent peak at 0.86 eV, where its cross-section for each volume is 8.6 μm² per μm³ and ε is −3.1 + 11i. By 5 eV that cross-section has risen further, to 28. The sphere's plasmon needs ε₁ near −3.5 and a small ε₂."]}, "run_times": {"this_property": ["r²SCAN single point with independent-particle optics (2 atoms, 2,048 k-points, 21 empty bands): 16 s on 4 vCPUs (AMD EPYC)."]}}